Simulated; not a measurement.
{"formula": "BaEr2ZnO5", "space_group": "Pnma", "property": "relaxed structure and ground state", "method": {"name": "r²SCANh", "program": "our DFT code", "in_general": "The crystal is relaxed with density functional theory in our DFT code, a plane-wave PAW code, using r²SCANh, a hybrid of r²SCAN with a tenth of exact exchange, with spin. DFT starts from a learned potential's guess (PET-MAD or PET-OMat) where that lies near the starting structure, and from the starting structure too where the guess goes far. A few collinear magnetic orders are tried wherever a moment survives, and the relaxation keeps the starting symmetry unless such an order lowers it. All this is at 0 K, for perfectly ordered crystals, without zero-point energy, spin–orbit coupling, a Hubbard U or long-range dispersion forces. Here r²SCAN relaxes each crystal first and searches its magnetic orders. r²SCANh then relaxes it again on a coarser k-mesh, and its energy is corrected to the usual mesh by the change that r²SCAN shows between the two. That leaves an error of about 2 meV per atom in an insulator, and up to 20 in a metal. Where both functionals give a crystal no moments and a gap of over 0.15 eV, and r²SCAN shows that the coarser mesh displaces its structure, that is corrected in the same way.", "caveats": ["Holding 4f in the core can leave false steps in formation energy against La and Lu, which keep it in the valence. We haven't measured them in r²SCANh. A frozen 4f shell overstates the lanthanides' contraction. In our r²SCAN tests against measured cells, insulators' volumes were typically 2% too large with Pr or Nd and 1 to 2% too small with Dy to Tm, against 0.5% too large with Y, La or Lu.", "Our PAW files hold the 4f electrons of Er in the core, as those of a trivalent ion, so its 4f moments and levels are left out unless a method treats that shell by name."]}, "notes": ["Er is calculated as trivalent, with its 4f electrons held in the core, so their moment and levels are left out. Its PAW file is pslibrary's, regenerated by Quantum ESPRESSO 7.5's atomic code with an added f projector that was set by agreement with VASP.", "Holding 4f in the core can leave false steps in formation energy against La and Lu, which keep it in the valence. We haven't measured them in r²SCANh. A frozen 4f shell overstates the lanthanides' contraction. In our r²SCAN tests against measured cells, insulators' volumes were typically 2% too large with Pr or Nd and 1 to 2% too small with Dy to Tm, against 0.5% too large with Y, La or Lu."], "structure": {"cell": {"a": 12.203, "b": 5.651, "c": 6.985}, "sites": [["Ba", "4c", 0.1007, 0.25, 0.0776], ["Er", "4c", 0.2079, 0.25, 0.6208], ["Er", "4c", 0.4257, 0.25, 0.9005], ["Zn", "4c", 0.3493, 0.25, 0.3091], ["O", "4c", 0.3984, 0.25, 0.5771], ["O", "8d", 0.066, 0.5014, 0.6643], ["O", "8d", 0.2249, 0.0003, 0.3604]], "relaxed_in": "r²SCANh", "starting_structure": "a measured one from the Crystallography Open Database", "before_relaxation": {"space_group": "Pnma", "cell": {"a": 12.298, "b": 5.694, "c": 7.045}, "sites": [["Ba", "4c", 0.1011, 0.25, 0.0761], ["Er", "4c", 0.2076, 0.25, 0.6205], ["Er", "4c", 0.4256, 0.25, 0.9001], ["Zn", "4c", 0.3507, 0.25, 0.3073], ["O", "4c", 0.4003, 0.25, 0.5776], ["O", "8d", 0.0688, 0.505, 0.6744], ["O", "8d", 0.225, 0.003, 0.3607]]}}, "values": {"volume_Å3_per_atom": 13.38, "density_g_per_cm3": 8.51, "band_gap_eV": 4.52, "least_direct_gap_eV": 4.52, "magnetic_order_without_4f_moments": "none"}, "measured": ["Measured at an unlisted temperature: a = 12.298 Å, b = 5.694 Å and c = 7.045 Å (Kaduk et al., Journal of Research of the National Institute of Standards and Technology, 1999; COD 1521352). The relaxed volume is 2.4% smaller. In the measured cell, the relaxed fractional coordinates put every atom within 0.09 Å of its measured place."], "notes_on_the_results": {"notes": ["Relaxed BaEr₂ZnO₅: space group Pnma, 36 atoms in the primitive cell, 13.38 Å³ per atom, 8.51 g/cm³", "Neighbours: Ba has 11 O at 2.70 to 3.25 Å and 1 Zn at 3.17 Å. Er1 and Er2 have 7 O at 2.26 to 2.34 Å and 1 Zn at 2.78 to 3.00 Å. Zn has 5 O (1 at 1.97, 2 at 2.02 and 2 at 2.10 Å) and 2 Er at 2.78 and 3.00 Å [ZnO₅ square pyramid]. O1 has 1 Zn at 1.97 Å, 2 Er at 2.28 and 2.34 Å and 3 Ba (1 at 2.70 and 2 at 2.83 Å). O2 and O3 have 1 Zn at 2.02 to 2.10 Å, 3 Er at 2.26 to 2.34 Å and 2 Ba at 2.86 to 3.25 Å. The shortest Er–Er distance is 3.30 Å, Ba–Er 3.45 Å and Ba–Ba 3.90 Å.", "Formation energy: −3.244 eV per atom, from bcc Ba (space group Im-3m), hcp Er (space group P6_3/mmc), hcp Zn (space group P6_3/mmc) and O₂ molecules.", "Magnetism: no moments. Er's 4f moment is left out, since its 4f electrons are held in the core.", "r²SCAN had relaxed the crystal to 13.45 Å³ per atom.", "Band gap (r²SCANh): 4.52 eV, direct, at Γ. On this structure r²SCAN's gap is 3.67 eV, and direct."]}, "run_times": {"this_calculation": ["The learned potential PET-OMat, first guess at the structure, which DFT may not use (36 atoms): 7 s on 4 vCPUs (Intel Xeon).", "Our DFT code, r²SCAN single point, 3 runs (36 atoms): from 14 s to 37 s (both of those: 80 k-points) on 16 vCPUs (AMD EPYC), summing to 71 s.", "Our DFT code, r²SCAN single point (36 atoms, 8 k-points): 10 s on 4 vCPUs (AMD EPYC).", "Our DFT code, r²SCAN relaxation (36 atoms, 24 k-points, 6 steps): 11 s on 16 vCPUs (AMD EPYC).", "Our DFT code, r²SCANh relaxation (36 atoms, 8 k-points, 5 steps): 4.9 min on 16 vCPUs (AMD EPYC).", "Our DFT code, r²SCAN single point with band energies (36 atoms, 24 k-points, bands at 60 k-points): 23 s on 16 vCPUs (AMD EPYC).", "Our DFT code, r²SCAN single point with band energies (36 atoms, 24 k-points, bands at 4 k-points): 24 s on 4 vCPUs (Intel Xeon).", "Our DFT code, r²SCANh single point with band energies (36 atoms, 18 k-points, bands at 1 k-point): 3.1 min on 16 vCPUs (AMD EPYC).", "Together these used 2.7 vCPU-hours."]}}